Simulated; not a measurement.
{"what": "The least recoil energy that knocks GaCl off a surface, as in sputtering and in the ion step of plasma atomic layer etching", "surface": "a rearranged form of amorphous InGaZnO₄ with OH, then modified (added HCl: 4 in the cell, or 3.4 per nm²)", "kick": "It's given to the group GaCl, led by its Ga, with ligands that it shared with its neighbours, along the outward normal. All its atoms get the same velocity, whereas a real collision usually hits one. Of a recoil of the Ga alone, only 66% would be the motion of the group as a whole, so its threshold could be quite different.", "series": "Other records change the material, its ending, the modifier, its coverage, the kicked atoms or the angle.", "method": "Born–Oppenheimer molecular dynamics in plane-wave PAW DFT, with r²SCAN in VASP, a cutoff of 400 eV and no dipole correction. It has Γ alone, Gaussian smearing of 0.08 eV, whose free energy it follows, and the PAW files Cl, Ga_d, H, In_d, O and Zn.", "search": "The kicked atoms are given one common velocity, and the rest start still, at 0 K. Velocity Verlet moves them on VASP's forces, with no thermostat and a time step that keeps each move under about 0.1 Å. As bonds stretch, the electrons are solved again from spin-polarised starts, and a lower state is taken. A trial near the threshold then goes back to about where that state became the lower. The energy that it still gains is added to the outward motion of the kicked atoms and their ligands. A trial ends once the leading atom has turned back, or has come clear, with whatever it carries, by 2.5 Å more than the covalent radii's sum and at least 4 Å, or by 0.8 Å less once it's over the whole slab and pulled by under 0.2 eV/Å. One that does neither in 1.6 ps or 700 steps, or that nears the slab's next image, counts as not leaving. One that is clear counts as leaving if it has energy to spare. That is its kinetic energy along the normal, less the binding that remains and the numerical drift of the total energy, of which a hot molecule, or one with atoms that weren't kicked, is charged only its rise's share. The binding comes from the slab and the fragment calculated apart, each neutral and as it stands. Kicks are tried until one that takes it off and one that doesn't lie within 6%. That assumes that a stronger kick never does less, which can fail where the atom runs into others or can take them with it. Where that seemed likely, a weaker kick was tried too.", "limits": "This is one site and one direction, and counts only the first flight. What leaves is taken to be neutral, and the electrons stay in their lowest state that was found. Their total spin is free to change, which a real flight may be too quick for, and would then cost more. There are no vibrations, which would spread the threshold, and no spin–orbit coupling, which would lower it for a heavy open-shell atom. It isn't the ion energy at which sputtering begins, since an ion passes on only part of its energy, and that has to be turned outwards.", "check_against_measurements": "Three thresholds in r²SCAN were checked against electron-beam damage. A threshold's largest part is the energy to free an atom, which was checked by 24 elements' cohesive energies, without zero-point or spin–orbit terms. In r²SCAN those are a mean of 0.36 eV (6%) off, and the differences between elements 0.51 eV (25%), of which 94% have the right sign. The three thresholds meet the marks that were set beforehand, and those differences miss theirs, of 20%. Neither check has a surface of this sort, so it's unchecked.", "slab": "Ga₁₂In₁₂Zn₁₂Cl₄H₁₈O₅₅, over 116 Å². The slab was cut from a glass that the learned potential PET-MAD-S 1.6 quenched from the melt, and that r²SCAN+rVV10 relaxed to zero stress. Its lower part is held, and carries three split water molecules. That potential placed the water, and annealed the slab, and r²SCAN+rVV10 then chose among several forms. This is one patch of 1.2 nm² of one glass, whose sites differ from each other and from other patches'. All that, and any count in its name, describes the surface as it was first made. A further search with nothing added, on learned potentials and then in DFT, found a rearranged form, which is the start here. Its energy against the first, in eV a cell, is -0.44 in r²SCAN+rVV10, -0.20 in RPBE and -0.43 in rev-vdW-DF2. Back bonds broken: 3 Ga–O, 2 In–O and 1 Zn–O. New ones: 2 In–O, 1 Ga–O and 1 Zn–O. A real surface needn't have this form. The modified layer is the lowest, in r²SCAN+rVV10 in our DFT code, of those that learned potentials proposed after 5,724 trial structures. A plasma leaves a layer that is less ordered, and often thicker. Its lattice is r²SCAN+rVV10's, from our DFT code. Its free atoms were relaxed in r²SCAN in VASP, to a largest force of 0.03 eV/Å.", "threshold_in_r²SCAN": {"eV": 11.6, "between_eV": [11.27, 11.89], "found": "as the middle of those two kicks, to within 2.7%", "the_Ga_leaves_just_above_it_as": "GaCl₂OZn(OH)"}, "the_kicked_atoms": {"about": "In r²SCAN, before the kick. Bonds are judged by distance, up to 1.25 times the covalent radii's sum, but none is counted between a compound's cations, and only one for an H on a non-metal. Bader's charges scatter by about 0.1 e between like atoms.", "kicked_mass_Da": 105.2, "depth_of_the_Ga_under_the_highest_atom_Å": 2.62, "bonds_to_the_rest_Å": {"Ga–O": [1.83, 1.84, 1.9, 2.03], "Cl–Ga": [2.56]}, "bonds_within_the_group_Å": {"Ga–Cl": [2.45]}, "in_the_way": "Going straight, a kicked Ga would pass 2.90 Å from Zn 99. They're 3.28 Å apart at rest, and their covalent radii sum to 2.44. That atom is carried off too.", "Bader_charges_e": {"the_kicked_Ga": 1.89, "the_whole_group": 1.22, "mean_of_the_atoms_that_hold_it": {"Ga": 1.89, "O": -1.31}}, "the_slab's_gap_on_these_k_points_eV": 2.31}, "frozen_removal_energy": {"about": "The energy to take the kicked atoms far away with every atom frozen, theirs and the slab's, as single points on the r²SCAN structure. The slab and the free atoms are each neutral, and each the lowest that a few starting spins led to. The other methods start from r²SCAN's electronic states, and only rVV10 has long-range dispersion. Nothing relaxes, so it's more than a desorption energy.", "eV": {"r²SCAN": 9.75, "r²SCAN+rVV10": 10.13, "PBEsol": 9.52, "RPBE": 7.44, "HSE06": 9.8}, "the_methods": "agree that it costs energy", "spread_eV": 2.7, "spread_%_of_r²SCAN's": 27.7, "moments_in_r²SCAN_μB": {"free GaCl": 0, "the slab that is left": 2.0}}, "trials_in_r²SCAN": [{"kick_eV": 11.27, "outcome": "the Ga turned back", "after_fs": 498, "steps_calculated": 332, "highest_rise_of_the_group's_centre_Å": 6.15, "drift_of_the_total_energy_%_of_the_kick": 10.5}, {"kick_eV": 11.89, "outcome": "GaCl₂OZn(OH) leaves", "after_fs": 645, "steps_calculated": 431, "highest_rise_of_the_group's_centre_Å": 7.94, "binding_that_remains_eV": 0.03, "spare_eV": 0.16, "drift_of_the_total_energy_%_of_the_kick": 12.3}, {"kick_eV": 12.54, "outcome": "GaCl₂OZn(OH) leaves", "after_fs": 629, "steps_calculated": 420, "highest_rise_of_the_group's_centre_Å": 8.82, "binding_that_remains_eV": 0.01, "spare_eV": 0.52, "drift_of_the_total_energy_%_of_the_kick": 11.7}, {"kick_eV": 13.23, "outcome": "GaCl₂OZn(OH) leaves", "after_fs": 371, "steps_calculated": 248, "highest_rise_of_the_group's_centre_Å": 7.26, "binding_that_remains_eV": 0.17, "spare_eV": 0.81, "drift_of_the_total_energy_%_of_the_kick": 6.9}, {"kick_eV": 13.96, "outcome": "GaCl₂OZn(OH) leaves", "after_fs": 358, "steps_calculated": 254, "highest_rise_of_the_group's_centre_Å": 7.44, "binding_that_remains_eV": 0.24, "spare_eV": 1.07, "drift_of_the_total_energy_%_of_the_kick": 6.4}], "the_slowest_flight_that_left": {"about": "In r²SCAN, after the kick of 11.89 eV. The rise, the kinetic energy and the pull are along the normal, for the centre of mass of the kicked atoms with any ligands that hung on them, less any that have broken away. Their moment is that within the PAW spheres, which hold only part of it.", "columns": ["fs", "rise_Å", "kinetic_energy_eV", "the_cell's_potential_energy_eV", "pull_back_eV_per_Å", "moment_μB"], "rows": [[11.8, 0.54, 10.5, 1.2, 3.75, 0.0], [23.8, 1.04, 8.51, 2.49, 4.24, 0.0], [37.3, 1.54, 6.34, 3.7, 4.39, 0.0], [52.3, 2.01, 4.57, 4.95, 2.85, 0.0], [71.8, 2.53, 3.52, 6.33, 1.72, 0.0], [92.8, 3.03, 2.6, 5.99, 1.42, 0.0], [116.8, 3.52, 1.95, 6.48, 1.8, 0.0], [143.8, 4.0, 1.73, 6.27, -0.35, 0.0], [173.8, 4.5, 6.68, 0.0], [205.3, 5.02, 1.28, 7.27, 1.67, 0.0], [241.3, 5.51, 0.8, 7.42, 1.71, 0.0], [301.3, 6.0, 0.22, 8.22, -0.84, 0.0], [386.3, 6.51, 0.23, 8.29, 1.01, 0.0], [543.8, 7.0, 0.19, 9.56, -0.82, 0.0], [596.3, 7.51, 0.38, 9.07, -0.73, 0.0]], "hardest_pull_eV_per_Å": 4.46, "at_a_rise_of_Å": 1.32, "as_GaCl₂OZn(OH)_comes_clear": {"angle_from_the_normal_deg": 28, "kinetic_energy_of_its_sideways_motion_eV": 0.14, "kinetic_energy_of_its_rotation_and_vibration_eV": 1.31, "kinetic_energy_of_the_slab_eV": 2.71, "largest_move_of_an_atom_of_the_slab_Å": 2.37}}, "tests_of_the_method": {"The frozen removal energy in r²SCAN on a shifted 2×2 mesh": {"eV": 9.76, "difference_eV": 0.0, "difference_%": 0.0}, "The frozen removal energy in r²SCAN with harder or semicore PAW files at 600 eV": {"eV": 9.7, "difference_eV": -0.05, "difference_%": -0.5}}, "structure": {"about": "In Å, with atoms counted from 0.", "cell": [[10.829, 0.0, 0.0], [0.318, 10.751, 0.0], [0.0, 0.0, 26.6]], "symbols": ["O", "O", "Zn", "Zn", "O", "In", "In", "O", "O", "O", "Zn", "O", "O", "In", "Ga", "Ga", "O", "O", "O", "O", "O", "Zn", "O", "In", "In", "O", "O", "O", "O", "In", "O", "In", "Zn", "O", "Ga", "Zn", "In", "O", "Zn", "O", "O", "H", "H", "O", "H", "H", "O", "H", "H", "In", "O", "O", "O", "O", "Ga", "O", "O", "Zn", "O", "O", "Ga", "O", "O", "O", "Ga", "Ga", "In", "Zn", "In", "In", "Ga", "O", "Ga", "O", "Zn", "O", "Ga", "O", "H", "O", "H", "O", "O", "O", "O", "H", "O", "O", "H", "Cl", "Cl", "H", "H", "H", "H", "Zn", "O", "O", "O", "Zn", "O", "O", "O", "Ga", "Ga", "O", "O", "H", "Cl", "H", "Cl", "H", "H"], "positions": [[8.868, 9.608, 3.05], [4.489, 2.702, 5.114], [3.717, 7.121, 3.902], [6.086, 3.032, 4.03], [6.423, 4.947, 3.963], [3.377, 4.463, 5.578], [2.622, 1.39, 5.402], [1.716, 3.176, 5.243], [3.888, 10.652, 4.162], [0.259, 7.92, 5.051], [0.766, 6.134, 4.088], [2.601, 5.678, 4.016], [10.501, 5.272, 5.447], [7.698, 0.346, 4.124], [4.83, 9.322, 5.173], [9.493, 8.29, 4.071], [5.386, 7.717, 4.442], [3.435, 8.628, 6.243], [8.09, 4.944, 6.619], [6.345, 10.305, 5.376], [8.415, 7.617, 5.45], [1.709, 9.127, 5.236], [9.246, 10.39, 5.787], [6.727, 6.307, 5.645], [10.23, 7.105, 6.838], [7.258, 2.042, 5.269], [2.184, 5.177, 7.183], [3.678, 0.929, 7.12], [9.913, 2.411, 6.734], [0.573, 3.853, 6.89], [4.987, 5.459, 6.582], [7.68, 9.351, 6.783], [4.381, 7.154, 7.381], [0.994, 0.127, 5.881], [10.218, 0.599, 6.681], [8.079, 2.971, 6.749], [5.629, 1.426, 6.6], [6.286, 7.765, 7.385], [2.419, 8.978, 7.968], [6.467, 2.804, 7.964], [10.09, 6.826, 2.95], [9.985, 6.903, 2.0], [9.552, 5.044, 5.396], [6.706, 1.677, 2.732], [6.159, 1.301, 2.038], [6.772, 5.285, 3.134], [2.513, 8.651, 3.381], [1.832, 8.44, 2.737], [3.297, 10.146, 3.561], [2.369, 5.48, 9.229], [0.564, 8.507, 7.834], [3.378, 7.436, 8.968], [10.364, 5.398, 8.198], [7.062, 5.673, 9.146], [10.217, 9.327, 9.001], [8.782, 8.268, 8.312], [6.539, 0.092, 8.087], [5.671, 4.581, 8.238], [2.455, 10.354, 9.306], [1.444, 2.344, 8.276], [2.815, 1.186, 8.712], [9.832, 0.358, 8.53], [4.073, 1.6, 10.087], [8.717, 3.078, 9.51], [8.67, 4.879, 8.676], [7.132, 7.542, 9.116], [7.121, 1.503, 9.547], [4.138, 8.257, 10.665], [1.478, 2.586, 12.396], [10.657, 2.223, 9.576], [4.561, 3.312, 10.776], [0.156, 1.172, 11.334], [7.943, 3.855, 11.484], [0.929, 3.86, 10.611], [1.633, 10.275, 11.126], [6.374, 3.023, 10.938], [0.1, 5.381, 11.538], [3.491, 3.504, 12.294], [3.535, 4.442, 12.56], [1.245, 6.518, 10.609], [1.673, 7.317, 11.055], [8.765, 2.536, 12.525], [13.253, 8.558, 11.664], [0.443, 4.397, 13.112], [2.732, 0.807, 11.983], [3.241, 0.453, 12.725], [4.108, 4.36, 9.368], [5.201, 9.5, 12.155], [3.944, 11.872, 10.921], [12.576, 7.773, 14.758], [1.118, 1.755, 14.66], [5.958, 9.742, 9.048], [0.581, 4.847, 13.956], [13.367, 8.37, 12.615], [9.336, 2.927, 13.205], [9.254, 0.527, 12.136], [7.738, 7.825, 10.88], [10.197, 6.985, 12.517], [7.619, 0.153, 11.102], [10.78, 8.383, 13.679], [5.894, 9.013, 9.73], [9.126, 5.239, 10.914], [10.564, 9.269, 10.794], [8.423, 6.689, 12.143], [6.919, 9.406, 11.46], [7.414, 5.216, 12.798], [10.006, -0.525, 13.591], [-0.208, 0.039, 14.099], [7.7, 8.441, 13.694], [5.173, 9.112, 13.042], [4.69, 6.305, 11.909], [10.469, 8.373, 11.185], [6.464, 5.445, 12.851]], "held_atoms": [0, 1, 2, 3, 4, 5, 6, 7, 8, 9, 10, 11, 12, 13, 14, 15, 16, 17, 18, 19, 20, 21, 22, 23, 24, 25, 26, 27, 28, 29, 30, 31, 32, 33, 34, 35, 36, 37, 38, 39, 40, 41, 42, 43, 44, 45, 46, 47, 48], "kicked_atoms": [103, 108], "direction_of_the_kick": [0, 0, 1], "moves_of_over_0.2_Å_by_the_end_of_the_trial_at_11.89_eV": {"Ga 64": [0.07, 0.14, -0.19], "Zn 67": [0.0, -0.24, 0.11], "In 68": [-0.19, -0.22, 0.19], "In 69": [0.01, -0.22, -0.04], "O 71": [-0.31, -0.21, 0.17], "Ga 72": [-0.01, 0.01, -0.32], "O 73": [-0.22, -0.34, 0.16], "O 75": [-0.09, 0.15, -0.11], "Ga 76": [-0.21, -0.38, -0.04], "O 77": [-0.21, 0.0, 0.05], "H 78": [-0.11, -0.11, 0.27], "O 79": [0.1, -0.43, 0.35], "H 80": [-0.11, -0.31, 0.23], "O 81": [-0.42, 0.39, 0.27], "O 82": [0.07, -0.17, 0.14], "O 83": [-0.33, -0.04, 0.14], "H 85": [-0.22, -0.01, -0.06], "O 87": [0.62, -0.04, 0.92], "H 88": [0.12, 0.08, -0.18], "Cl 89": [-2.85, 2.15, 1.7], "Cl 90": [0.18, -0.15, 0.16], "H 91": [-0.58, 0.11, 0.3], "H 92": [-0.41, 0.07, 0.08], "H 93": [0.26, -0.04, 0.11], "H 94": [-0.51, 0.54, 0.22], "Zn 95": [-0.5, 0.38, 0.19], "O 96": [-0.15, 0.37, -0.3], "O 97": [-1.63, 1.02, 7.01], "O 98": [-0.26, 0.25, 0.06], "Zn 99": [-1.81, 0.41, 4.21], "O 100": [-0.67, 0.54, 0.53], "O 102": [0.15, -0.46, -0.07], "Ga 103": [1.29, 1.48, 8.67], "Ga 104": [-0.25, 0.18, 0.04], "O 105": [2.36, 2.64, 9.81], "O 106": [-1.61, -0.3, -0.52], "H 107": [-1.62, -1.56, -0.76], "Cl 108": [4.15, -0.66, 6.49], "H 109": [1.23, 0.31, 0.81], "Cl 110": [0.5, -0.03, -0.13], "H 111": [-0.54, 0.66, 0.09], "H 112": [3.58, 3.2, 10.24]}}, "run_times": ["r²SCAN relaxation in VASP (113 atoms): 906 s on 32 vCPUs (AMD EPYC).", "single point in VASP (r²SCAN), 10 runs (106 to 113 atoms): 209 to 1,068 s each on 32 vCPUs (AMD EPYC, Intel Xeon).", "single points of a free atom or molecule in VASP, in several spin states (r²SCAN), 6 runs (2 to 7 atoms): 48 to 313 s each on 16 vCPUs (AMD EPYC, Intel Xeon).", "a leg of a r²SCAN trajectory in VASP, 26 runs (113 atoms): 532 to 5,035 s each on 32 vCPUs (AMD EPYC, Intel Xeon).", "single points in VASP (r²SCAN, r²SCAN+rVV10, PBEsol, RPBE), 2 runs (111 to 113 atoms): 294 to 1,040 s each on 32 vCPUs (AMD EPYC).", "single points of a free atom or molecule in VASP, in several spin states (r²SCAN, r²SCAN+rVV10, PBEsol, RPBE) (2 atoms): 85 s on 16 vCPUs (Intel Xeon).", "r²SCAN single point in VASP, with Bader's charges by critic2 (113 atoms): 218 s on 32 vCPUs (AMD EPYC).", "single points in VASP (r²SCAN, HSE06), 2 runs (111 to 113 atoms): 895 to 1,626 s each on 32 vCPUs (AMD EPYC).", "single points of a free atom or molecule in VASP, in several spin states (r²SCAN, HSE06) (2 atoms): 106 s on 16 vCPUs (AMD EPYC)."]}